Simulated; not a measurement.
{"formula": "CsRbBiF6", "space_group": "P-31c", "property": "orbital make-up of the electronic states", "method": {"name": "r²SCAN, with Löwdin's projections of the states", "program": "our DFT code", "known_error": "In our tests on 61 crystals, our DFT code and VASP agreed within 0.05 eV on a centre and 1 point on a share nine times in ten, but another choice of orbitals often changes a share by 10 to 60% of itself, and typically moves a centre by 0.1 eV, or by 0.3 for an early metal's d and 0.7 for a metal's p."}, "notes": ["Our DFT code projects the states on free atoms' orbitals, made orthogonal by Löwdin's method, and our own script averages over energy, so counts and shares are approximate.", "A shell's centre is the mean energy of the middle 80% of its filled states, over all its element's atoms, and its marks are the means around their 10% and 90% points. Its count includes its share of the bonds, so a formally empty shell has one too.", "What a shell has below the lowest energy that is counted, as in the 2s bands of N, O and F, is left out, so its count can be short.", "Energies are from the valence-band top, and states are counted down to −12 eV, or −17 for Cs 5p, Rb 4p and Bi 6s. A shell may have gaps between its marks, so its centre is a mean and needn't be a level. Weight in a distant band can pull a mark far out, and the centre too.", "The shares of the highest filled and the lowest empty state are means over any states that are degenerate with them. Those within 0.3 eV can differ, since a flatter band nearby can outweigh that state.", "The rest of the states lies in shells that aren't named, such as most elements' outer s, or in no orbital, as between the atoms. Most metals' empty p shells aren't projected on, so their neighbours' counts and shares take in part of that weight.", "The empty d shell of Cs isn't projected on, so the other atoms' shares take in part of that weight.", "These states are calculated without spin–orbit coupling, which would split Bi 6p, Cs 5p and Rb 4p.", "The remaining notes are on the crystal's structure and ground state.", "r²SCAN can choose the wrong magnetic order, or give one to a crystal that really has none."], "caution": "The crystal's structure or ground state is in some doubt; see the notes after the results.", "structure": {"cell": {"a": 6.892, "c": 10.724}, "sites": [["Cs", "2b", 0, 0, 0], ["Rb", "2c", "1/3", "2/3", 0.25], ["Bi", "2d", "2/3", "1/3", 0.25], ["F", "12i", 0.0721, 0.4092, 0.6404]], "relaxed_in": "r²SCAN", "starting_structure": "a calculated one from the Alexandria database"}, "values": {"filled_shells": {"Cs 5p": {"electrons_per_atom": 6.0, "centre_eV": -6.35, "lower_mark_eV": -6.4, "upper_mark_eV": -5.3}, "Rb 4p": {"electrons_per_atom": 6.0, "centre_eV": -8.86, "lower_mark_eV": -8.9, "upper_mark_eV": -8.8}, "Bi 6s": {"electrons_per_atom": 1.5, "centre_eV": -8.09, "lower_mark_eV": -9.7, "upper_mark_eV": 0.0}, "Bi 6p": {"electrons_per_atom": 0.9, "centre_eV": -4.72, "lower_mark_eV": -5.1, "upper_mark_eV": -4.3}, "F 2p": {"electrons_per_atom": 5.6, "centre_eV": -3.18, "lower_mark_eV": -4.9, "upper_mark_eV": -2.6}}, "shares_within_0.3_eV_of_the_valence_band_top_percent": {"F 2p": 63, "Bi 6s": 32, "the rest": 5}, "shares_within_0.3_eV_of_the_conduction_band_bottom_percent": {"F 2p": 63, "Bi 6s": 32, "the rest": 5}, "shares_of_the_highest_filled_state_percent": {"F 2p": 64, "Bi 6s": 33, "the rest": 3}, "shares_of_the_lowest_empty_state_percent": {"F 2p": 62, "Bi 6s": 29, "the rest": 9}}, "ground_state": {"method": "r²SCAN", "program": "our DFT code", "energy_above_hull_meV_per_atom": 74, "magnetic_order": "antiferromagnetic"}, "notes_on_the_results": {"notes": ["The highest energy at which Cs 5p holds most of the states is −6.19 eV, and the next band begins 1.15 eV above that. The highest energy at which Rb 4p holds most of the states is −8.79 eV, and the next band begins 2.30 eV above that.", "The remaining notes are on the crystal's structure and ground state.", "Each spin is spread over several atoms or lies between them. The spin density's absolute value adds up to 1.11 μB per formula unit, and the moments within atomic spheres, without their signs, to 0.87. The state that counts as parallel spins has a net moment of 1.00 μB per formula unit.", "The ground state's band edges weren't searched for again with spin–orbit coupling, so its gap with that may be too wide.", "Where a spin is spread over several atoms, as here, the gap in r²SCAN was typically about half of HSE06's in our tests.", "By the formula's charges, its Bi has a partly filled s shell, so in the real crystal those ions may split into two valences, and have no moments. In our tests the lowest forms of BaBiO₃, SrBiO₃ and BiO₂ had two Bi sites and no moments."]}, "run_times": {"this_property": ["Our DFT code, r²SCAN single point with density of states (36 atoms, 45 k-points, 240-point k-mesh for the density of states, spin-polarised): 2.8 min on 16 vCPUs (Intel Xeon)."]}}